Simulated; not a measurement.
{"formula": "AlTa(PO4)2(SO4)", "space_group": "Cc", "property": "Bader charges", "method": {"name": "r²SCAN, with Bader's analysis of the density", "program": "our DFT code", "known_error": "In our tests on over 100 crystals, our DFT code's and VASP's mean charges of an element differed by 0.01 e in the median, and by about 0.3 e at most, in perchlorates, where our DFT code's match a calculation with all the electrons."}, "notes": ["Sites are numbered by element in the order of the structure's list, and are given only where an element's atoms differ by 0.05 e or more.", "A Bader charge is not an oxidation state: in a salt it's usually smaller, and in an alloy it also counts how the atoms share the space.", "Our own script averages the atoms' charges, and gives any maximum of the density on a bond between two like atoms of a non-metal or metalloid to those atoms.", "The values leave out spin–orbit coupling.", "The remaining notes are on the crystal's structure and ground state.", "In a wide-gap oxide of Ti, V, Nb, Ta, Mo or W, the gap in r²SCAN is typically 0 to 15% below the measured edge of absorption, by our tests."], "structure": {"cell": {"a": 14.701, "b": 8.468, "c": 8.758, "beta": 124.3}, "sites": [["Al", "4a", -0.003, 0.2479, -0.0013], ["Ta", "4a", 0.217, 0.2587, 0.6467], ["P", "4a", 0.0934, 0.4697, 0.8118], ["P", "4a", 0.4675, 0.4091, 0.8063], ["S", "4a", 0.254, 0.1159, 0.3194], ["O", "4a", 0.0311, 0.3689, 0.8616], ["O", "4a", 0.024, 0.424, 0.1493], ["O", "4a", 0.0717, 0.1712, 0.4741], ["O", "4a", 0.1518, 0.1801, 0.1647], ["O", "4a", 0.1682, 0.3623, 0.7792], ["O", "4a", 0.1822, 0.4319, 0.483], ["O", "4a", 0.2638, 0.1329, 0.4963], ["O", "4a", 0.258, 0.0588, 0.798], ["O", "4a", 0.346, 0.1889, 0.3283], ["O", "4a", 0.3685, 0.3284, 0.7974], ["O", "4a", 0.4696, 0.4182, 0.3427], ["O", "4a", 0.4596, 0.3739, 0.631]], "relaxed_in": "r²SCAN", "starting_structure": "a calculated one from the Materials Project"}, "values": {"mean_charges_e": {"Al": 2.64, "Ta": 3.15, "P": 3.93, "S": 4.19, "O": -1.49}, "charges_of_unlike_sites_e": {"O1": -1.6, "O2": -1.6, "O3": -1.45, "O4": -1.48, "O5": -1.4, "O6": -1.42, "O7": -1.41, "O8": -1.39, "O9": -1.46, "O10": -1.42, "O11": -1.6, "O12": -1.61}, "mean_basin_volumes_Å3": {"Al": 3.2, "Ta": 9.0, "P": 2.7, "S": 3.3, "O": 15.9}}, "ground_state": {"method": "r²SCAN", "program": "our DFT code", "energy_above_hull_meV_per_atom": 25, "magnetic_order": "none"}, "notes_on_the_results": {"notes": ["The basins leave out 6% of the cell, where the density is under 0.001 electrons per bohr³."]}, "run_times": {"this_property": ["Our DFT code, r²SCAN single point with Bader charges (34 atoms, 108 k-points): 37 s on 16 vCPUs (AMD EPYC)."]}}